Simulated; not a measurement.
{"formula": "CaNiCu2", "space_group": "R3m", "property": "plasma frequency and Fermi velocity", "method": {"name": "r²SCAN", "program": "The DFT code and BoltzTraP2 26.3.1", "known_error": "In our tests on 28 metals, its plasma frequencies missed the measured ones by 13% in the median and were mostly too high, most of all in the magnets Fe and FeSn, at 1.7 and 2.6 times the measured."}, "notes": ["BoltzTraP2 interpolated the bands from 2480 irreducible k-points. The sums over the Fermi surface are at 300 K, without spin–orbit coupling. The plasma frequency is Drude's, unscreened. All electrons are taken to have one mean free path λ, which isn't calculated. Correlations that make electrons heavier are left out."], "caution": "The crystal's structure or ground state is in some doubt; see the notes after the results.", "values": {"plasma_frequency_eV": 5.33, "rms_fermi_velocity_1e5_m_per_s": 6.61, "resistivity_times_mean_free_path_1e-16_ohm_m2": 12.1, "lowest_plasma_frequency_eV": 3.92, "highest_plasma_frequency_eV": 5.91, "resistivity_times_mean_free_path_along_best_axis_1e-16_ohm_m2": 9.84, "resistivity_times_mean_free_path_along_worst_axis_1e-16_ohm_m2": 22.4}, "structure": {"cell": {"a": 4.088, "c": 14.466}, "sites": [["Ca", "3a", 0, 0, 0], ["Ni", "3a", 0, 0, 0.1888], ["Cu", "3a", 0, 0, 0.5047], ["Cu", "3a", 0, 0, 0.8091]], "relaxed_in": "r²SCAN", "starting_structure": "a calculated one from the Alexandria database"}, "ground_state": {"method": "r²SCAN", "program": "dft", "energy_above_hull_meV_per_atom": 54, "magnetic_order": "none"}, "notes_on_the_results": {"notes": ["The plasma frequency is 5.91 eV in the ab plane and 3.92 along c, with a root mean square of 5.33. On their own k-mesh, these sums have 0.43 states per eV and atom at the Fermi level.", "The resistivity times λ is 9.84 × 10⁻¹⁶ Ω m² in the ab plane and 22.4 along c, with a harmonic mean of 12.1.", "The remaining notes are on the crystal's structure and ground state.", "Another structure of this formula, one from OQMD in space group R-3m, lies 37 meV per atom below the crystal."]}, "run_times": {"this_property": ["r²SCAN single point with band energies, 5 runs (4 atoms, 675 k-points): from 19 s (bands at 144 k-points) to 46 s (bands at 320 k-points) on 4 vCPUs (Intel Xeon), summing to 3.1 min.", "r²SCAN single point with band energies, 3 runs (4 atoms, 675 k-points): from 7 s (bands at 819 k-points) to 18 s (bands at 1,240 k-points) on 16 vCPUs, summing to 43 s.", "BoltzTraP2, band interpolation and Boltzmann transport, 4 runs (4 atoms, 3 bands): from 7 s (144 irreducible k-points) to 51 s (2,480 irreducible k-points) on 4 vCPUs (AMD EPYC), summing to 80 s.", "Together these used 29 vCPU-minutes."]}}